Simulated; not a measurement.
{"formula": "La2Cu2Ga", "space_group": "Cmmm", "property": "electric field gradients and quadrupole couplings", "method": {"name": "r²SCAN", "program": "dft", "known_error": "In our tests on 74 crystals, 83 quadrupole couplings of various elements lay typically 10% from the measured ones, and within 25% four times in five, though small ones can be far off."}, "notes": ["The gradients are for atoms at rest. Vzz is the tensor's principal value of largest size. A coupling is the size of eQVzz/h, for the isotope's tabulated quadrupole moment Q (Stone, IAEA, INDC(NDS)-0833, 2021)."], "caution": "Some of these results are doubtful; see the notes after them.", "structure": {"cell": {"a": 4.31, "b": 13.993, "c": 3.749}, "sites": [["La", "4i", 0, 0.1203, 0], ["Cu", "4j", 0, 0.298, 0.5], ["Ga", "2c", 0.5, 0, 0.5]], "relaxed_in": "r²SCAN", "starting_structure": "a guess, made by putting other elements into a known structure and scaling its cell"}, "values": {"sites": {"La": {"Vzz_1e21_V_per_m2": 7.71, "asymmetry": 0.73, "isotope": "139La", "quadrupole_coupling_size_MHz": 38.4, "highest_NQR_line_MHz": 7.77}, "Cu": {"Vzz_1e21_V_per_m2": 6.6, "asymmetry": 0.04, "Vzz_axis": "along c", "isotope": "63Cu", "quadrupole_coupling_size_MHz": 35.1, "highest_NQR_line_MHz": 17.6}, "Ga": {"Vzz_1e21_V_per_m2": 6.49, "asymmetry": 0.2, "isotope": "69Ga", "quadrupole_coupling_size_MHz": 26.8, "highest_NQR_line_MHz": 13.5}}}, "ground_state": {"method": "r²SCAN", "program": "dft", "energy_above_hull_meV_per_atom": 42, "magnetic_order": "none"}, "notes_on_the_results": {"notes": ["By Löwdin's projections, Cu's d orbitals hold 9.70 electrons, and dxy + dx²−y² − (dxz + dyz)/2 − dz² is 0.00, with z along the axis of Vzz. These counts move charge from anions to cations, so they compare only between sites with like neighbours, and to about 0.03 electron. A positive imbalance makes Vzz more positive, but uneven p orbitals, which aren't counted, often outweigh it.", "At La and Ga, a coarser mesh of k-points may change the gradient by up to a quarter, or by 0.04 × 10²¹ V/m² where it is small."]}, "run_times": {"this_property": ["r²SCAN single point with electric field gradients (5 atoms, 3,600 k-points): 12 s on 16 vCPUs (AMD EPYC).", "r²SCAN single point with electric field gradients (5 atoms, 1,650 k-points): 56 s on 4 vCPUs (Intel Xeon).", "r²SCAN single point (5 atoms, 792 k-points): 23 s on 4 vCPUs (Intel Xeon).", "Together these used 8.5 vCPU-minutes."]}}